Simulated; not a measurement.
{"formula": "Ba6Ga2Sb", "space_group": "Immm", "property": "electric field gradients and quadrupole couplings", "method": {"name": "r²SCAN", "program": "dft", "known_error": "These runs use the DFT code's usual PAW data, as the ground state did."}, "notes": ["The gradients are for atoms at rest. Vzz is the tensor's principal value of largest size. A coupling is the size of eQVzz/h, for the isotope's tabulated quadrupole moment Q (Stone, IAEA, INDC(NDS)-0833, 2021). A site's number counts its element's sites in the structure's order.", "Spin–orbit coupling is left out, which can move the gradients at and beside Sb. In our tests it moved some heavy elements' by next to nothing, and Bi's in Bi₂Se₃ by over half.", "The gradients are those of the magnetic state, whose order, uneven filling of the orbitals or slight distortion can give a site a gradient or an asymmetry that the structure's symmetry forbids. Where it makes a site's atoms differ, the largest is given. An NQR line leaves out the hyperfine field of that order, which would split it."], "caution": "Some of these results are doubtful; see the notes after them.", "values": {"sites": {"Ba1": {"Vzz_1e21_V_per_m2": 10.3, "asymmetry": 0.17, "isotope": "137Ba", "quadrupole_coupling_size_MHz": 58.7, "highest_NQR_line_MHz": 29.5}, "Ba2": {"Vzz_1e21_V_per_m2": 5.84, "asymmetry": 0.23, "isotope": "137Ba", "quadrupole_coupling_size_MHz": 33.3, "highest_NQR_line_MHz": 16.8}, "Ba3": {"Vzz_1e21_V_per_m2": -14.7, "asymmetry": 0.28, "isotope": "137Ba", "quadrupole_coupling_size_MHz": 84.1, "highest_NQR_line_MHz": 42.6}, "Ga1": {"Vzz_1e21_V_per_m2": 7.47, "asymmetry": 0.42, "isotope": "69Ga", "quadrupole_coupling_size_MHz": 30.9, "highest_NQR_line_MHz": 15.9}, "Ga2": {"Vzz_1e21_V_per_m2": 6.75, "asymmetry": 0.87, "isotope": "69Ga", "quadrupole_coupling_size_MHz": 27.9, "highest_NQR_line_MHz": 15.6}, "Sb1": {"Vzz_1e21_V_per_m2": 7.53, "asymmetry": 0.04, "Vzz_axis": "along b", "isotope": "121Sb", "quadrupole_coupling_size_MHz": 98.9, "highest_NQR_line_MHz": 29.6}, "Sb2": {"Vzz_1e21_V_per_m2": -9.11, "asymmetry": 0.45, "Vzz_axis": "along b", "isotope": "121Sb", "quadrupole_coupling_size_MHz": 120, "highest_NQR_line_MHz": 34.6}}}, "structure": {"cell": {"a": 10.809, "b": 11.884, "c": 12.183}, "sites": [["Ba", "8l", 0, 0.3119, 0.2296], ["Ba", "8m", 0.1851, 0, 0.1665], ["Ba", "8n", 0.2812, 0.3185, 0], ["Ga", "4g", 0, 0.1432, 0], ["Ga", "4i", 0, 0, 0.3933], ["Sb", "2b", 0, 0.5, 0.5], ["Sb", "2d", 0.5, 0, 0.5]], "relaxed_in": "r²SCAN", "starting_structure": "a calculated one from the Alexandria database"}, "ground_state": {"method": "r²SCAN", "program": "dft", "energy_above_hull_meV_per_atom": null, "magnetic_order": "antiferromagnetic"}, "notes_on_the_results": {"notes": ["At Ba1, Ba2, Ba3, Ga1 and Ga2, a coarser mesh of k-points may change the gradient by up to a quarter, or by 0.04 × 10²¹ V/m² where it is small.", "Where the asymmetry is near 1, Vzz's sign and axis say little.", "The remaining notes are on the crystal's structure and ground state.", "DFT often gives a metal weak moments that the real one lacks, so this one's may not be real.", "We don't give the energy above the hull, which is in doubt."]}, "run_times": {"this_property": ["r²SCAN single point with electric field gradients (36 atoms, 72 k-points, spin-polarised): 2.4 min on 16 vCPUs (Intel Xeon).", "r²SCAN single point with electric field gradients on a coarser k-mesh as a check (36 atoms, 36 k-points, spin-polarised): 1.8 min on 16 vCPUs (Intel Xeon).", "Together these used 67 vCPU-minutes."]}}